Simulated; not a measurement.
{"formula": "Fr2PuBr6", "space_group": "P-3m1", "property": "relaxed structure and formation energy", "method": {"name": "r²SCAN+rVV10", "program": "dft", "known_error": "On compounds of Pa to Cm in our tests, with or without rVV10, it missed over 50 measured formation enthalpies by 0.07 to 0.08 eV per atom and 147 volumes by 2.2% on average."}, "notes": ["DFT took every step of the relaxation. No distortion of lower symmetry was looked for, except any that an order of spins or orbitals brings, so the crystal may be unstable against one.", "The values with spin–orbit coupling rest on a further run, with no atom moved and the spins started along c. All the others leave it out. With Pa to Cm we haven't tested the coupling's effect on the formation energy against measurement, and it can differ much between functionals and between programs.", "The hull is built from a list of measured and predicted phases of these elements, in the same method. Most of those were relaxed by a learned potential and then loosely by DFT, which in a few left the potential's cell as it was.", "The density takes Pu's mass number as 244.", "Nearly all the compounds of Fr from which the hull is built are copies of like elements' compounds, so a missing competing phase is likelier than usual.", "A partly filled 5f shell has several states in r²SCAN, and a calculation can end in one that is up to 0.1 eV per atom above the lowest, with another gap and another ranking of the magnetic orders.", "The moments on plutonium are the spins alone, without the orbital moment, which opposes the spin and is usually as large or larger. The real moments on plutonium, and their order, may be quite different, or they may vanish. With five 5f electrons plutonium's real moment is about 1 μB at most, and with six it is zero, so a larger spin here doesn't mean a larger real moment.", "Francium and plutonium have no stable isotopes, so this crystal is radioactive.", "Its gap is called direct or indirect in the zone of the magnetic cell, which is twice as large as the crystal's primitive cell and folds its bands. r²SCAN puts the filled 5f levels of plutonium too high and the empty ones too low, so the real gap may be much wider than r²SCAN's, as it was by 1.5 to 2 eV in our tests of three dioxides.", "r²SCAN+rVV10 can choose the wrong magnetic order, or give one to a crystal that really has none."], "structure": {"cell": {"a": 7.758, "c": 6.415}, "sites": [["Fr", "2d", "1/3", "2/3", 0.2568], ["Pu", "1a", 0, 0, 0], ["Br", "6i", 0.1678, 0.8322, 0.7537]], "relaxed_in": "r²SCAN+rVV10", "before_relaxation": {"source": "a guess, made by putting other elements into another crystal's structure, with its cell estimated from like compounds, by learned potentials and a fit to DFT's volumes", "space_group": "P-3m1", "cell": {"a": 8.005, "c": 6.557}, "sites": [["Fr", "2d", "1/3", "2/3", 0.2731], ["Pu", "1a", 0, 0, 0], ["Br", "6i", 0.1672, 0.8328, 0.7612]]}}, "values": {"formation_energy_eV_per_atom": -1.877, "energy_above_hull_meV_per_atom": 6, "band_gap_eV": 1.03, "gap_is_direct": false, "least_direct_gap_eV": 1.1, "density_g_per_cm3": 5.81, "volume_Å3_per_atom": 37.15, "magnetic_order": "antiferromagnetic", "kind_of_order_is_decided_in_this_method": true, "net_moment_μB_per_formula_unit": 0.0, "formation_energy_with_spin_orbit_eV_per_atom": -1.89, "band_gap_with_spin_orbit_eV": 1.1, "dimensions_of_bonding": 3, "is_polar": false, "nearest_neighbours_Å": {"Pu–Br": 2.75, "Fr–Br": 3.88}, "neighbours": {"Fr": "12 Br (6 at 3.88, 3 at 3.89 and 3 at 3.92 Å) [FrBr₁₂ anticuboctahedron]", "Pu": "6 Br at 2.75 Å [PuBr₆ octahedron]", "Br": "1 Pu at 2.75 Å and 4 Fr (2 at 3.88, 1 at 3.89 and 1 at 3.92 Å)"}, "lowest_mixture_of_other_formulas": [{"formula": "Fr3Pu2Br9", "space_group": "R-3c", "share_of_atoms": 0.778, "formation_energy_eV_per_atom": -2.005, "structure_is_by_analogy": true}, {"formula": "FrBr3", "space_group": "Pnma", "share_of_atoms": 0.222, "formation_energy_eV_per_atom": -1.066, "structure_is_by_analogy": true}], "energy_above_that_mixture_meV_per_atom": -80}, "notes_on_the_results": {"notes": ["The formation energy is relative to bcc Fr (a calculated form, as the solid has never been made), distorted δ-Pu (not its usual form, antiferromagnetic in r²SCAN+rVV10, unlike the real metal) and solid Br₂.", "The crystal lies 6 meV per atom above another structure of this formula, one built by analogy with a form of Cs₂UBr₆, in space group Fm-3m. That structure has a formation energy of −1.883 eV per atom and 37.3 Å³ per atom, and is listed with 9 atoms in its primitive cell. On its own mesh of k-points, that structure's gap is 1.1 eV in r²SCAN+rVV10 (a full calculation may find another magnetic order, and a gap that differs by about 1 eV).", "The relaxed crystal is itself among the listed phases, one built by analogy with a form of Cs₂PuCl₆."]}, "run_times": {"relaxation_and_ground_state": ["r²SCAN+rVV10 single point, 6 runs (spin-polarised): from 31 s (9 atoms, 3×3×3 k-mesh, light settings) to 1.9 min (9 atoms, 36 k-points) on 4 vCPUs (Intel Xeon), summing to 5.2 min.", "r²SCAN+rVV10 single point, 2 runs (18 atoms, spin-polarised, light settings): 32 s (18 k-points) and 53 s (24 k-points) on 16 vCPUs (Intel Xeon).", "r²SCAN+rVV10 relaxation, 4 runs (spin-polarised): from 45 s (9 atoms, 150 k-points, 2 steps) to 3.0 min (18 atoms, 72 k-points, 2 steps) on 16 vCPUs (Intel Xeon), summing to 6.8 min.", "r²SCAN+rVV10 single point with band energies, 3 runs (18 atoms, spin-polarised): from 93 s (12 k-points, bands at 11 k-points) to 4.8 min (72 k-points, bands at 42 k-points) on 16 vCPUs (Intel Xeon), summing to 9.3 min.", "r²SCAN+rVV10+SOC single point with band energies (18 atoms, 12 k-points, bands at 11 k-points): 5.5 min on 16 vCPUs (Intel Xeon).", "Together these used 6.5 vCPU-hours."]}}